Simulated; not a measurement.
{"formula": "SrMg5In6", "space_group": "Cmmm", "property": "orbital make-up of the electronic states", "method": {"name": "r²SCAN, with Löwdin's projections of the states", "program": "our DFT code", "known_error": "In our tests on 61 crystals, our DFT code and VASP agreed within 0.05 eV on a centre and 1 point on a share nine times in ten, but another choice of orbitals often changes a share by 10 to 60% of itself, and typically moves a centre by 0.1 eV, or by 0.3 for an early metal's d and 0.7 for a metal's p."}, "notes": ["Our DFT code projects the states on free atoms' orbitals, made orthogonal by Löwdin's method, and our own script averages over energy, so counts and shares are approximate.", "A shell's centre is the mean energy of the middle 80% of its filled states, over all its element's atoms, and its marks are the means around their 10% and 90% points. Its count includes its share of the bonds, so a formally empty shell has one too.", "Energies are from the Fermi level, and states are counted down to −17 eV. A shell may have gaps between its marks, so its centre is a mean and needn't be a level. Weight in a distant band can pull a mark far out, and the centre too.", "Densities of states are of both spins, and are converged to about 5%, except beside narrow peaks and in dips. Those at the Fermi level are averaged over about 0.1 eV, so beside a steep edge they take in its tail.", "The rest of the states lies in shells that aren't named, such as most elements' outer s, or in no orbital, as between the atoms. Most metals' empty p shells aren't projected on, so their neighbours' counts and shares take in part of that weight.", "The empty d shell of Sr is projected on for the shares, and not for the counts.", "The d shell of Sr is wide enough to take in part of the neighbours' states, so its weight at the Fermi level can be too high.", "These states are calculated without spin–orbit coupling, which would split In 5p."], "values": {"filled_shells": {"In 5s": {"electrons_per_atom": 1.5, "centre_eV": -5.26, "lower_mark_eV": -7.9, "upper_mark_eV": -1.6}, "In 5p": {"electrons_per_atom": 2.7, "centre_eV": -2.61, "lower_mark_eV": -6.3, "upper_mark_eV": -0.5}}, "states_at_the_fermi_level_per_eV_per_atom": 0.42, "mean_states_per_eV_per_atom_in_ranges_from_the_fermi_level": {"−1.5 to 0 eV": 0.41, "−0.3 to 0 eV": 0.42, "0 to 0.3 eV": 0.36, "0 to 1.5 eV": 0.4}, "shares_at_the_fermi_level_percent": {"In 5p": 60, "Sr 4d": 11, "In 5s": 10, "the rest": 19}, "states_at_the_fermi_level_per_eV_per_atom_of_its_element": {"Sr 4d": 0.57, "In 5s": 0.085, "In 5p": 0.5}}, "structure": {"cell": {"a": 4.686, "b": 14.117, "c": 8.861}, "sites": [["Sr", "2a", 0, 0, 0], ["Mg", "2d", 0, 0, 0.5], ["Mg", "4i", 0, 0.3207, 0], ["Mg", "4j", 0, 0.3314, 0.5], ["In", "4l", 0, 0.5, 0.2688], ["In", "8n", 0, 0.1717, 0.264]], "relaxed_in": "r²SCAN", "starting_structure": "a calculated one from the Alexandria database"}, "ground_state": {"method": "r²SCAN", "program": "our DFT code", "energy_above_hull_meV_per_atom": 69, "magnetic_order": "none"}, "notes_on_the_results": {"notes": ["Within 1.5 eV of the Fermi level the density of states, per eV and atom and averaged over about 0.1 eV, is highest (0.46) at +1.25 eV. Within 1.5 eV of the Fermi level it is lowest (0.36) at +0.20 eV."]}, "run_times": {"this_property": ["Our DFT code, r²SCAN single point with density of states, 2 runs (12 atoms, 256 k-points, 1,800-point k-mesh for the density of states): 38 to 49 s each on 16 vCPUs (AMD EPYC).", "Of these, the runs added for the analysis of the shells (methods run: r²SCAN) used 13 vCPU-minutes.", "Of these, the runs added for the analysis of the Fermi level (methods run: r²SCAN) used 10 vCPU-minutes.", "A calculation may also rest on runs that weren't added for it."]}}